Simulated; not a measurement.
{"formula": "Sc2SiO5", "space_group": "I4_1/amd", "property": "phonon spectrum", "method": {"name": "harmonic phonons by finite displacements in r²SCAN", "program": "The DFT code for the forces and phonopy 4.13 for the interpolation, with our own scripts for the force constants and sums", "known_error": "In our tests of r²SCAN on insulators without moments, the highest optical frequency at Γ, without any longitudinal shift, was typically 1.3% from the measured one (91 crystals) and the entropy at 298 K 1.2% (62), with nine in ten within about 6 and 4%, but one soft polar mode was 30% too low."}, "notes": ["The force constants are from frozen waves at 4 distinct wavevectors, on a superlattice that is at least 11 Å across.", "The LO–TO splitting is from Born charges and ε∞ found by perturbation theory with r²SCAN.", "The optical frequencies at Γ are without the shift of the longitudinal modes.", "The sums over the modes are given whether or not the crystal survives to each temperature, and leave out anharmonicity and thermal expansion.", "An instability between the calculated wavevectors could be missed, as could a weak one to a uniform strain.", "The Debye temperature is that of a Debye spectrum with the same mean frequency, and can lie far from the usual one, which rests on the sound waves.", "The dispersion's lines are in the reciprocal axes of the conventional cell, and run from Γ up to the wave that doubles the primitive cell. A point with * is interpolated, which is least sure for the lowest branches, and can make a real mode imaginary. At ζ = 0 the longitudinal modes have their shift for that direction.", "Wavevectors q are in the reciprocal axes of the conventional cell.", "The remaining notes are on the crystal's structure and ground state.", "The gap in r²SCAN is typically 20 to 30% too narrow, by our tests."], "values": {"has_imaginary_modes": false, "highest_frequency_cm-1": 1041, "optical_frequencies_at_gamma_cm-1": [113, 113, 130, 140, 140, 163, 163, 173, 223, 231, 246, 246, 289, 293, 320, 323, 323, 332, 338, 338, 362, 362, 401, 401, 406, 410, 434, 456, 469, 520, 533, 536, 552, 552, 576, 576, 591, 866, 878, 878, 898, 898, 913, 932, 966], "highest_longitudinal_frequency_at_gamma_cm-1": 1016, "frequencies_at_zone_boundary_cm-1": {"q = (1/2, 0, 1/2)": [85, 101, 102, 124, 142, 147, 167, 175, 211, 217, 222, 224, 256, 261, 263, 299, 300, 308, 312, 321, 321, 334, 339, 341, 350, 370, 386, 419, 439, 445, 481, 481, 518, 529, 532, 554, 563, 568, 600, 615, 881, 887, 888, 897, 904, 913, 931, 1039], "q = (0, 0, 1)": [89, 89, 109, 109, 142, 142, 152, 152, 167, 167, 181, 181, 224, 224, 287, 287, 299, 299, 304, 304, 349, 349, 370, 370, 372, 372, 427, 427, 446, 446, 468, 468, 518, 518, 531, 531, 597, 597, 605, 605, 879, 879, 897, 897, 923, 923, 974, 974], "q = (1/2, 1/2, 0)": [118, 118, 150, 150, 203, 203, 204, 204, 236, 236, 244, 244, 258, 258, 270, 270, 285, 285, 312, 312, 326, 326, 362, 362, 366, 366, 398, 398, 401, 401, 492, 492, 513, 513, 551, 551, 570, 570, 575, 575, 848, 848, 911, 911, 951, 951, 962, 962]}, "dispersion_cm-1": {"(ζ, 0, 0)": {"ζ = 0": [0, 0, 0, 113, 114, 130, 140, 143, 163, 163, 173, 223, 231, 246, 253, 289, 293, 320, 323, 332, 332, 338, 338, 362, 401, 401, 406, 410, 434, 456, 469, 520, 533, 533, 536, 552, 566, 576, 576, 591, 866, 878, 898, 898, 913, 932, 966, 1016], "ζ = 1/2*": [89, 98, 120, 133, 138, 139, 141, 180, 208, 213, 216, 248, 253, 261, 275, 297, 299, 299, 307, 322, 325, 338, 342, 344, 350, 355, 385, 411, 440, 463, 472, 491, 518, 531, 536, 547, 555, 565, 605, 614, 880, 887, 889, 896, 906, 913, 931, 1039], "ζ = 1": [89, 89, 109, 109, 142, 142, 152, 152, 167, 167, 181, 181, 224, 224, 287, 287, 299, 299, 304, 304, 349, 349, 370, 370, 372, 372, 427, 427, 446, 446, 468, 468, 518, 518, 531, 531, 597, 597, 605, 605, 879, 879, 897, 897, 923, 923, 974, 974]}, "(ζ, ζ, 0)": {"ζ = 0": [0, 0, 0, 113, 114, 130, 140, 143, 163, 163, 173, 223, 231, 246, 253, 289, 293, 320, 323, 332, 332, 338, 338, 362, 401, 401, 406, 410, 434, 456, 469, 520, 533, 533, 536, 552, 566, 576, 576, 591, 866, 878, 898, 898, 913, 932, 966, 1016], "ζ = 1/4*": [86, 92, 123, 143, 155, 168, 177, 180, 185, 200, 201, 205, 236, 261, 262, 286, 300, 310, 314, 315, 320, 336, 346, 360, 370, 393, 399, 408, 437, 460, 487, 489, 489, 505, 543, 564, 565, 574, 582, 594, 864, 865, 908, 908, 910, 927, 967, 1009], "ζ = 1/2": [118, 118, 150, 150, 203, 203, 204, 204, 236, 236, 244, 244, 258, 258, 270, 270, 285, 285, 312, 312, 326, 326, 362, 362, 366, 366, 398, 398, 401, 401, 492, 492, 513, 513, 551, 551, 570, 570, 575, 575, 848, 848, 911, 911, 951, 951, 962, 962]}, "(0, 0, ζ)": {"ζ = 0": [0, 0, 0, 113, 113, 130, 140, 140, 163, 163, 173, 223, 246, 246, 289, 293, 314, 320, 323, 323, 332, 338, 338, 362, 362, 401, 401, 406, 412, 434, 456, 520, 533, 536, 552, 552, 576, 576, 591, 623, 878, 878, 898, 898, 913, 932, 966, 977], "ζ = 1/2*": [64, 64, 105, 114, 114, 135, 135, 137, 165, 165, 166, 215, 238, 238, 292, 294, 298, 298, 308, 316, 346, 353, 353, 362, 362, 396, 414, 414, 429, 436, 454, 503, 533, 534, 534, 534, 589, 589, 594, 617, 878, 878, 897, 897, 916, 928, 969, 976], "ζ = 1": [89, 89, 109, 109, 142, 142, 152, 152, 167, 167, 181, 181, 224, 224, 287, 287, 299, 299, 304, 304, 349, 349, 370, 370, 372, 372, 427, 427, 446, 446, 468, 468, 518, 518, 531, 531, 597, 597, 605, 605, 879, 879, 897, 897, 923, 923, 974, 974]}}, "density_of_states": {"bin_width_cm-1": 100, "percent_of_modes": [2, 17, 16, 20, 11, 15, 2, 0, 6, 10, 1]}, "mean_frequency_cm-1": 433, "mean_frequency_by_element_cm-1": {"Sc": 277, "Si": 582, "O": 466}, "debye_temperature_of_the_mean_frequency_K": 831, "widest_gap_cm-1": 225, "branch_groups": [{"branches": 40, "range_cm-1": [0, 623], "kinetic_energy_percent": {"O": 61, "Sc": 30}}, {"branches": 8, "range_cm-1": [848, 1041], "kinetic_energy_percent": {"O": 72, "Si": 27}}], "zero_point_energy_meV_per_atom": 80.6, "vibrational_free_energy_meV_per_atom": {"50 K": 80, "100 K": 80, "200 K": 73, "298 K": 60, "600 K": -13, "1000 K": -164}, "vibrational_entropy_J_per_K_mol_atoms": {"50 K": 0.6, "100 K": 3.0, "200 K": 9.7, "298 K": 15.9, "600 K": 30.0, "1000 K": 41.8}, "isochoric_heat_capacity_J_per_K_mol_atoms": {"50 K": 1.7, "100 K": 6.1, "200 K": 13.3, "298 K": 17.4, "600 K": 22.3, "1000 K": 23.9}, "isochoric_specific_heat_at_298_K_J_per_g_K": 0.705, "mean_on_site_force_constant_N_per_m": {"Sc": 262, "Si": 691, "O": 266}, "rms_displacement_along_one_axis_at_298_K_Å": {"Sc": 0.072, "Si": 0.058, "O": 0.081}, "rms_displacement_along_one_axis_at_0_K_Å": {"Sc": 0.043, "Si": 0.039, "O": 0.056}, "rms_displacement_by_axis_at_298_K_Å": {"Sc": {"c": 0.082, "perpendicular to c": 0.066}, "Si": {"c": 0.064, "perpendicular to c": 0.055}, "O": {"c": 0.089, "perpendicular to c": 0.076}}}, "structure": {"origin_choice": 2, "cell": {"a": 5.586, "c": 12.716}, "sites": [["Sc", "8c", 0, 0, 0], ["Si", "4b", 0, 0.25, 0.375], ["O", "4a", 0, 0.75, 0.125], ["O", "16h", 0, 0.0025, 0.3062]], "relaxed_in": "r²SCAN", "starting_structure": "a calculated one from the Alexandria database"}, "ground_state": {"method": "r²SCAN", "program": "dft", "energy_above_hull_meV_per_atom": 65, "magnetic_order": "none"}, "notes_on_the_results": {"notes": ["The zone's boundary is listed only where a wave doubles the cell. The softest mode there has 47% of its kinetic energy on O and 46% on Sc.", "The remaining notes are on the crystal's structure and ground state.", "Another structure of this formula, one from the Materials Project in space group C2/c, lies 49 meV per atom below the crystal."]}, "run_times": {"this_property": ["r²SCAN single point (16 atoms, 128 k-points): 13 s on 4 vCPUs (AMD EPYC).", "r²SCAN single point, 39 runs: from 7 s (16 atoms, 128 k-points) to 33 s (32 atoms, 64 k-points) on 16 vCPUs (AMD EPYC), summing to 13 min.", "r²SCAN DFPT permittivity and Born charges with their ground state (16 atoms, 75 k-points, further k-points of its own for the field's response): 9 s on 16 vCPUs (AMD EPYC).", "phonopy, phonon spectrum and thermal properties from given force constants (16 atoms): 12 s on 4 vCPUs (Intel Xeon).", "phonopy, phonon density of states from given force constants (16 atoms): 6 s on 4 vCPUs (Intel Xeon).", "phonopy, phonon dispersion from given force constants (16 atoms): 2 s on 4 vCPUs (Intel Xeon).", "Together these used 3.6 vCPU-hours."]}}